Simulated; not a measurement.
{"formula": "SrInF5", "space_group": "C2/c", "property": "phonon spectrum", "method": {"name": "harmonic phonons by finite displacements in r²SCAN", "program": "The DFT code for the forces and phonopy 4.13 for the interpolation, with our own scripts for the force constants and sums", "known_error": "In our tests of r²SCAN on insulators without moments, the highest optical frequency at Γ, without any longitudinal shift, was typically 1.3% from the measured one (91 crystals) and the entropy at 298 K 1.2% (62), with nine in ten within about 6 and 4%, but one soft polar mode was 30% too low."}, "notes": ["The force constants are from frozen waves at 6 distinct wavevectors, on a superlattice that is at least 11 Å across.", "The LO–TO splitting is from Born charges and ε∞ found by perturbation theory with r²SCAN.", "The optical frequencies at Γ are without the shift of the longitudinal modes.", "The sums over the modes are given whether or not the crystal survives to each temperature, and leave out anharmonicity and thermal expansion.", "An instability between the calculated wavevectors could be missed, as could a weak one to a uniform strain.", "The Debye temperature is that of a Debye spectrum with the same mean frequency, and can lie far from the usual one, which rests on the sound waves.", "The dispersion's lines are in the reciprocal axes of the conventional cell, and run from Γ up to the wave that doubles the primitive cell. A point with * is interpolated, which is least sure for the lowest branches, and can make a real mode imaginary. At ζ = 0 the longitudinal modes have their shift for that direction.", "Wavevectors q are in the reciprocal axes of the conventional cell.", "The remaining notes are on the crystal's structure and ground state.", "The gap of a halide in r²SCAN is typically 25 to 35% too narrow, by our tests."], "values": {"has_imaginary_modes": false, "highest_frequency_cm-1": 599, "optical_frequencies_at_gamma_cm-1": [42, 43, 56, 75, 90, 95, 117, 118, 125, 126, 128, 146, 151, 166, 171, 177, 181, 186, 188, 191, 203, 203, 216, 217, 219, 223, 238, 266, 304, 397, 408, 424, 426, 435, 481, 521, 535, 543, 559], "highest_longitudinal_frequency_at_gamma_cm-1": 599, "frequencies_at_zone_boundary_cm-1": {"q = (1, 0, 0)": [27, 30, 43, 49, 60, 69, 81, 93, 99, 110, 117, 125, 130, 134, 146, 150, 151, 167, 172, 178, 181, 189, 191, 199, 206, 209, 217, 224, 244, 269, 278, 307, 397, 424, 427, 436, 456, 481, 524, 543, 548, 558], "q = (1/2, 1/2, 0)": [29, 46, 56, 61, 73, 80, 82, 92, 96, 112, 114, 116, 121, 128, 141, 144, 150, 151, 162, 182, 186, 196, 208, 213, 217, 217, 222, 225, 228, 246, 284, 298, 372, 393, 445, 449, 473, 485, 520, 536, 559, 565], "q = (0, 0, 1/2)": [50, 50, 55, 55, 62, 62, 79, 79, 93, 93, 116, 116, 128, 128, 161, 161, 171, 171, 178, 178, 180, 180, 201, 201, 209, 209, 214, 214, 255, 255, 294, 294, 405, 405, 434, 434, 457, 457, 544, 544, 557, 557], "q = (1/2, 1/2, 1/2)": [52, 64, 65, 70, 72, 75, 82, 88, 93, 94, 113, 113, 118, 124, 152, 155, 171, 172, 176, 177, 183, 187, 193, 196, 197, 207, 228, 233, 245, 246, 282, 293, 379, 395, 438, 450, 467, 476, 534, 543, 553, 560], "q = (1, 0, 1/2)": [56, 56, 66, 66, 72, 72, 91, 91, 102, 102, 115, 115, 122, 122, 146, 146, 167, 167, 171, 171, 178, 178, 191, 191, 212, 212, 242, 242, 253, 253, 279, 279, 420, 420, 426, 426, 459, 459, 533, 533, 562, 562]}, "dispersion_cm-1": {"(ζ, 0, 0)": {"ζ = 0": [0, 0, 0, 42, 43, 56, 75, 91, 95, 117, 118, 125, 126, 128, 146, 151, 166, 174, 181, 186, 188, 191, 203, 203, 216, 216, 217, 223, 230, 238, 266, 304, 397, 408, 424, 426, 435, 481, 535, 543, 559, 599], "ζ = 1/2*": [22, 23, 35, 55, 60, 61, 73, 91, 104, 107, 111, 122, 126, 130, 140, 159, 166, 171, 171, 182, 184, 191, 194, 199, 210, 217, 224, 227, 242, 248, 268, 305, 397, 424, 425, 429, 453, 482, 521, 528, 563, 584], "ζ = 1": [27, 30, 43, 49, 60, 69, 81, 93, 99, 110, 117, 125, 130, 134, 146, 150, 151, 167, 172, 178, 181, 189, 191, 199, 206, 209, 217, 224, 244, 269, 278, 307, 397, 424, 427, 436, 456, 481, 524, 543, 548, 558]}, "(0, ζ, 0)": {"ζ = 0": [0, 0, 0, 42, 43, 56, 75, 90, 98, 117, 125, 126, 127, 146, 151, 152, 166, 171, 177, 181, 187, 191, 199, 203, 209, 216, 217, 219, 223, 247, 266, 321, 397, 408, 424, 426, 481, 503, 521, 535, 546, 559], "ζ = 1/2*": [37, 38, 54, 64, 71, 74, 88, 92, 101, 111, 114, 117, 119, 127, 140, 143, 153, 164, 172, 186, 186, 187, 196, 196, 207, 211, 218, 232, 243, 256, 282, 303, 372, 404, 429, 445, 484, 496, 522, 540, 548, 554], "ζ = 1": [27, 30, 43, 49, 60, 69, 81, 93, 99, 110, 117, 125, 130, 134, 146, 150, 151, 167, 172, 178, 181, 189, 191, 199, 206, 209, 217, 224, 244, 269, 278, 307, 397, 424, 427, 436, 456, 481, 524, 543, 548, 558]}, "(0, 0, ζ)": {"ζ = 0": [0, 0, 0, 42, 43, 56, 77, 95, 99, 117, 118, 125, 128, 137, 146, 151, 166, 171, 181, 182, 186, 188, 191, 203, 203, 216, 217, 219, 238, 266, 293, 304, 397, 408, 426, 435, 435, 498, 535, 543, 552, 559], "ζ = 1/4*": [29, 35, 44, 51, 52, 57, 74, 92, 97, 105, 111, 118, 125, 144, 153, 159, 163, 168, 178, 181, 184, 192, 195, 199, 202, 214, 216, 218, 245, 263, 293, 300, 401, 407, 432, 435, 437, 484, 541, 543, 553, 559], "ζ = 1/2": [50, 50, 55, 55, 62, 62, 79, 79, 93, 93, 116, 116, 128, 128, 161, 161, 171, 171, 178, 178, 180, 180, 201, 201, 209, 209, 214, 214, 255, 255, 294, 294, 405, 405, 434, 434, 457, 457, 544, 544, 557, 557]}}, "density_of_states": {"bin_width_cm-1": 40, "percent_of_modes": [2, 13, 13, 11, 16, 11, 6, 3, 0, 3, 5, 5, 1, 7, 2]}, "mean_frequency_cm-1": 231, "mean_frequency_by_element_cm-1": {"Sr": 144, "In": 189, "F": 256}, "debye_temperature_of_the_mean_frequency_K": 442, "widest_gap_cm-1": 51, "branch_groups": [{"branches": 32, "range_cm-1": [0, 321], "kinetic_energy_percent": {"F": 65, "Sr": 19, "In": 16}}, {"branches": 10, "range_cm-1": [372, 599], "kinetic_energy_percent": {"F": 92}}], "zero_point_energy_meV_per_atom": 42.9, "vibrational_free_energy_meV_per_atom": {"50 K": 42, "100 K": 39, "200 K": 22, "298 K": -5, "600 K": -126, "1000 K": -346}, "vibrational_entropy_J_per_K_mol_atoms": {"50 K": 3.6, "100 K": 10.3, "200 K": 21.7, "298 K": 30.0, "600 K": 46.2, "1000 K": 58.6}, "isochoric_heat_capacity_J_per_K_mol_atoms": {"50 K": 6.4, "100 K": 13.1, "200 K": 19.4, "298 K": 21.9, "600 K": 24.1, "1000 K": 24.6}, "isochoric_specific_heat_at_298_K_J_per_g_K": 0.515, "mean_on_site_force_constant_N_per_m": {"Sr": 128, "In": 364, "F": 103}, "rms_displacement_along_one_axis_at_298_K_Å": {"Sr": 0.097, "In": 0.09, "F": 0.17}, "rms_displacement_along_one_axis_at_0_K_Å": {"Sr": 0.041, "In": 0.036, "F": 0.076}, "rms_displacement_by_axis_at_298_K_Å": {"Sr": {"a": 0.095, "b": 0.098, "c": 0.1}, "In": {"a": 0.091, "b": 0.091, "c": 0.087}, "F": {"a": 0.169, "b": 0.166, "c": 0.175}}}, "structure": {"cell": {"a": 9.679, "b": 6.948, "c": 8.185, "beta": 115.09}, "sites": [["Sr", "4e", 0, 0.4575, 0.25], ["In", "4a", 0, 0, 0], ["F", "4e", 0, 0.0839, 0.25], ["F", "8f", 0.0089, 0.2977, 0.9716], ["F", "8f", 0.2307, 0.0175, 0.6183]], "relaxed_in": "r²SCAN", "starting_structure": "a calculated one from the Alexandria database"}, "ground_state": {"method": "r²SCAN", "program": "dft", "energy_above_hull_meV_per_atom": 47, "magnetic_order": "none"}, "notes_on_the_results": {"notes": ["The zone's boundary is listed only where a wave doubles the cell. The softest mode there has 40% of its kinetic energy on In, 35% on Sr and 25% on F, and moves the atoms mostly along c."]}, "run_times": {"this_property": ["r²SCAN single point, 27 runs (14 atoms, 4×4×4 k-mesh): 15 to 23 s each on 4 vCPUs (AMD EPYC), summing to 8.7 min.", "r²SCAN single point, 81 runs (28 atoms, 32 k-points): 9 to 19 s each on 16 vCPUs (AMD EPYC), summing to 17 min.", "r²SCAN DFPT permittivity and Born charges with their ground state (14 atoms, 45 k-points, further k-points of its own for the field's response): 11 s on 16 vCPUs (AMD EPYC).", "phonopy, phonon spectrum and thermal properties from given force constants (14 atoms): 8 s on 4 vCPUs (Intel Xeon).", "phonopy, phonon density of states from given force constants (14 atoms): 4 s on 4 vCPUs (Intel Xeon).", "phonopy, phonon dispersion from given force constants (14 atoms): 1 s on 4 vCPUs (Intel Xeon).", "Together these used 5.1 vCPU-hours."]}}